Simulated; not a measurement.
{"material": "amorphous Hf₉₅Al₅ oxide", "family": "amorphous high-κ oxides", "design": {"base": "Hf", "second": "Al", "second_percent": 5, "third": null, "third_percent": 0, "fourth": null, "fourth_percent": 0, "nitrogen": 0}, "nominal_atomic_percent": {"Al": 1.68, "Hf": 31.93, "O": 66.39}, "method": "One cell of this glass, which learned potentials quenched from the melt and DFT then relaxed. One cell's values scatter about the glass's. Springs kept the hot anions from pairing. So fast a quench leaves more disorder than a real glass has, and the composition may really crystallise or unmix. VASP then calculated the cells in r²SCAN+rVV10 at one k-point, without spin. A cell counts as relaxed if no force is over 0.15 eV/Å. A learned potential proposes how the ions follow a strain or a field, and directions in which it slides are pinned. That can leave one cell's modulus a fifth too high. The moduli are Voigt's averages, an upper bound. Neighbours are counted within 1.32 times the cation's usual distance to its three nearest anions, and their means are over the cations. The mean bond length averages each kind of bond's median. The formation energy is from the elements' crystals and molecules, whose runs had their own cutoff and k-meshes, with no correction. The electrons' responses are plain r²SCAN's. The spectrum is of independent electrons on a finer mesh, with the empty bands raised by HSE06's shift. Tauc's line is fitted where α is 30,000 to 200,000 per cm, and no gap is given where it ends well below the cells' lowest transitions. The index is at 633 nm, from ε∞ in a finite field, with that spectrum's dispersion.", "check_against_measurements": {"summary": "Against measurements on dense films and bulk glasses of oxides and oxynitrides, this method's mean error, and its root-mean-square error in a change, were: density 1% low and 5% (45 cases); Young's modulus 18% low and 21% (29 cases); index 1% high and 3% (34 cases); dielectric constant κ 3% low and 37% (76 cases); Tauc gap 13% low and 23% (31 cases, and 1 with no value). Over amorphous materials of all sorts, they were 1% high and 2% for 50 bond lengths, and 1% high and 13% for 53 coordination numbers. No formation energy or thermal conductivity was compared.", "properties": {"density": {"bar": "met", "least_change_taken_as_resolved": "12%"}, "Young's modulus": {"bar": "missed, with an error in a change of 21% (23% among films), against a bar of 11% and 64% for predicting no change", "least_change_taken_as_resolved": "26%"}, "refractive index": {"bar": "missed, with an error in a change of 4.1% among films, against a bar of 3.5% and 19% for predicting no change", "least_change_taken_as_resolved": "7%"}, "dielectric constant κ": {"bar": "missed, with an error in a change of 37% (45% among films), against a bar of 15% and 90% for predicting no change", "least_change_taken_as_resolved": "57%"}, "Tauc gap": {"bar": "missed, with an error in a change of 23%, against a bar of 9% and 39% for predicting no change", "least_change_taken_as_resolved": "26%"}, "mean bond length": {"bar": "missed, with an error in a change of 2.7% among films, against a bar of 2% and 22% for predicting no change", "least_change_taken_as_resolved": "4%"}, "mean coordination number": {"bar": "missed, with an error in a change of 13% (15% among films), against a bar of 10% and 69% for predicting no change", "least_change_taken_as_resolved": "17%"}}}, "atoms_in_the_cell": {"Al": 2, "Hf": 32, "O": 67}, "density_g_per_cm3": 8.931, "youngs_modulus_gpa": 151.813, "mean_coordination": 6.235, "mean_bond_length_angstrom": 2.09, "formation_energy_ev_per_atom": -3.697, "bulk_modulus_gpa": 138.489, "shear_modulus_gpa": 57.623, "failures": [], "structure_from_the_learned_potential": {"cubic_cell_side_angstrom": 10.866, "positions_angstrom": {"Al": [[8.475, 3.747, 7.926], [9.781, 3.18, 4.102]], "Hf": [[0.465, 0.522, 9.474], [10.148, 6.059, 2.932], [5.882, 8.17, 4.712], [7.072, 4.267, 4.765], [1.076, 2.827, 6.718], [10.393, 9.303, 4.507], [2.086, 6.839, 5.739], [1.837, 10.016, 6.894], [2.765, 3.872, 9.894], [2.72, 9.513, 3.584], [10.2, 0.471, 2.117], [7.072, 6.544, 7.266], [6.042, 10.346, 7.555], [2.953, 1.884, 1.582], [7.948, 8.973, 2.27], [2.124, 4.513, 3.362], [9.197, 9.457, 7.752], [2.782, 6.86, 0.996], [8.172, 5.916, 10.608], [3.114, 9.742, 10.56], [6.273, 8.571, 10.336], [5.841, 2.85, 9.881], [4.063, 4.156, 6.73], [10.733, 5.527, 8.616], [0.153, 8.414, 0.055], [4.223, 1.517, 4.782], [5.805, 0.26, 1.948], [7.974, 0.727, 9.956], [7.639, 0.549, 4.705], [0.154, 3.247, 0.699], [3.844, 7.298, 8.775], [7.808, 3.526, 1.499]], "O": [[0.729, 6.968, 1.426], [8.6, 5.575, 1.732], [4.758, 9.228, 8.909], [9.383, 2.493, 2.453], [9.94, 6.923, 10.033], [7.663, 9.238, 4.422], [7.486, 7.614, 0.764], [1.418, 8.637, 5.012], [9.444, 0.54, 8.65], [4.444, 7.954, 0.034], [0.233, 4.327, 2.484], [6.037, 1.352, 3.611], [0.503, 3.079, 4.845], [0.761, 6.423, 7.133], [6.7, 4.472, 10.804], [0.735, 10.026, 3.07], [0.986, 1.642, 1.943], [6.03, 8.415, 6.686], [2.947, 5.059, 5.276], [7.893, 10.676, 6.649], [9.083, 4.832, 4.259], [10.698, 9.721, 6.454], [3.76, 0.358, 3.02], [10.225, 3.697, 7.613], [7.962, 0.137, 2.561], [3.288, 5.854, 2.566], [9.464, 7.932, 3.327], [3.431, 5.762, 10.136], [6.588, 4.035, 2.9], [9.65, 9.506, 1.172], [9.854, 1.246, 0.168], [7.272, 4.502, 6.847], [1.209, 10.311, 0.246], [6.57, 6.335, 5.081], [5.551, 0.321, 5.833], [8.299, 2.51, 4.995], [1.47, 2.177, 10.172], [0.887, 1.023, 7.432], [5.861, 9.198, 2.703], [2.851, 8.774, 1.721], [10.717, 9.327, 9.102], [2.754, 8.187, 7.286], [3.039, 2.433, 6.194], [0.92, 6.142, 4.202], [6.962, 10.183, 0.481], [7.769, 2.616, 9.02], [2.118, 4.154, 7.886], [8.631, 5.388, 8.626], [4.616, 6.067, 7.393], [6.852, 1.866, 0.673], [0.841, 4.709, 10.133], [6.02, 0.898, 9.042], [2.388, 10.523, 8.819], [2.858, 10.79, 5.384], [7.52, 9.617, 8.995], [2.061, 7.944, 10.041], [2.209, 3.808, 1.182], [3.309, 2.814, 3.351], [3.885, 8.11, 4.532], [6.57, 6.902, 9.223], [8.668, 7.646, 7.088], [4.181, 0.298, 0.613], [5.333, 3.303, 5.423], [4.18, 2.782, 0.162], [4.509, 3.537, 8.605], [9.29, 4.021, 0.027], [9.71, 0.299, 4.243]]}}, "structure_relaxed_by_dft": {"cubic_cell_side_angstrom": 10.833, "positions_angstrom": {"Al": [[8.447, 3.726, 7.909], [9.766, 3.19, 4.07]], "Hf": [[0.472, 0.533, 9.449], [10.123, 6.047, 2.926], [5.863, 8.153, 4.711], [7.055, 4.252, 4.754], [1.078, 2.828, 6.686], [10.358, 9.267, 4.496], [2.138, 6.832, 5.706], [1.814, 9.989, 6.878], [2.758, 3.859, 9.858], [2.7, 9.486, 3.569], [10.18, 0.468, 2.103], [7.063, 6.514, 7.238], [6.027, 10.313, 7.529], [2.933, 1.882, 1.567], [7.92, 8.944, 2.254], [2.103, 4.487, 3.368], [9.172, 9.427, 7.738], [2.785, 6.812, 0.998], [8.142, 5.901, 10.567], [3.114, 9.71, 10.533], [6.253, 8.538, 10.306], [5.815, 2.829, 9.863], [4.064, 4.128, 6.706], [10.706, 5.52, 8.571], [0.167, 8.385, 0.052], [4.2, 1.505, 4.76], [5.787, 0.27, 1.938], [7.959, 0.721, 9.944], [7.619, 0.546, 4.688], [0.145, 3.254, 0.696], [3.836, 7.281, 8.747], [7.773, 3.532, 1.504]], "O": [[0.723, 6.926, 1.417], [8.564, 5.56, 1.731], [4.735, 9.212, 8.893], [9.337, 2.486, 2.439], [9.91, 6.91, 9.986], [7.651, 9.2, 4.418], [7.462, 7.588, 0.758], [1.409, 8.618, 5.01], [9.416, 0.533, 8.626], [4.426, 7.922, 0.038], [0.204, 4.296, 2.493], [6.022, 1.347, 3.603], [0.527, 3.091, 4.806], [0.797, 6.418, 7.112], [6.674, 4.455, 10.766], [0.738, 9.986, 3.054], [0.974, 1.658, 1.946], [6.024, 8.375, 6.687], [2.932, 5.016, 5.261], [7.871, 10.644, 6.63], [9.054, 4.83, 4.261], [10.647, 9.721, 6.43], [3.747, 0.35, 2.994], [10.197, 3.687, 7.585], [7.934, 0.136, 2.554], [3.274, 5.854, 2.596], [9.439, 7.921, 3.285], [3.422, 5.745, 10.101], [6.541, 4.045, 2.895], [9.614, 9.489, 1.141], [9.835, 1.263, 0.161], [7.222, 4.462, 6.841], [1.209, 10.284, 0.262], [6.559, 6.315, 5.066], [5.522, 0.253, 5.779], [8.291, 2.5, 4.968], [1.496, 2.164, 10.177], [0.885, 1.034, 7.42], [5.841, 9.165, 2.702], [2.842, 8.734, 1.715], [10.7, 9.312, 9.075], [2.754, 8.182, 7.266], [3.032, 2.412, 6.181], [0.917, 6.138, 4.193], [6.94, 10.144, 0.487], [7.759, 2.6, 9.018], [2.11, 4.139, 7.864], [8.598, 5.374, 8.582], [4.567, 6.049, 7.342], [6.825, 1.853, 0.682], [0.832, 4.692, 10.093], [6.009, 0.896, 9.002], [2.375, 10.496, 8.797], [2.834, 10.761, 5.36], [7.496, 9.583, 8.973], [2.047, 7.916, 10.018], [2.197, 3.827, 1.188], [3.29, 2.797, 3.345], [3.856, 8.069, 4.542], [6.535, 6.876, 9.182], [8.666, 7.612, 7.05], [4.169, 0.314, 0.595], [5.33, 3.255, 5.412], [4.17, 2.796, 0.183], [4.488, 3.518, 8.585], [9.252, 4.03, 0.022], [9.69, 0.29, 4.215]]}}, "run_times": ["melt and quench on the learned potential PET-MAD-S 1.6 (with VASP's single points, to correct its pressure), 3 runs (101 atoms): 6,674 to 7,346 s each on 4 vCPUs (AMD EPYC).", "r²SCAN+rVV10 relaxation in VASP, 6 runs (99 to 101 atoms): 269 to 659 s each on 16 vCPUs (AMD EPYC, Intel Xeon).", "r²SCAN response to a field in VASP, 4 runs (101 atoms): 772 to 1,268 s each on 16 vCPUs (AMD EPYC, Intel Xeon).", "r²SCAN+rVV10 force constants in VASP, 4 runs (101 atoms): 561 to 758 s each on 16 vCPUs (AMD EPYC).", "r²SCAN+rVV10 elastic constants in VASP, 6 runs (99 to 101 atoms): 728 to 1,464 s each on 16 vCPUs (AMD EPYC, Intel Xeon).", "HSE06 levels in VASP, 4 runs (101 atoms): 151 to 375 s each on 16 vCPUs (AMD EPYC, Intel Xeon).", "r²SCAN optical spectrum in VASP, 4 runs (101 atoms): 774 to 1,118 s each on 16 vCPUs (AMD EPYC, Intel Xeon).", "melt and quench on the learned potential PET-MAD-S 1.6, 3 runs (99 to 101 atoms): 3,084 to 4,053 s each on 4 vCPUs (Intel Xeon)."]}